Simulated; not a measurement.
{"formula": "I2BrCl", "space_group": "Cmc2_1", "property": "spin–orbit splittings at the band edges", "method": {"name": "r²SCAN with spin–orbit coupling", "program": "dft", "known_error": "In our tests on 11 semiconductors with no atom heavier than tellurium, r²SCAN's split-off energies were typically 5% under the measured ones (in Carrier and Wei, arXiv:cond-mat/0403409), while its gaps are usually too narrow, and its spin splittings have had only one test against measurement (Sakano et al., arXiv:1205.3005)."}, "notes": ["The bands, and so the gap, were made self-consistent with spin–orbit coupling, with no atom moved.", "Coordinates of k are in the reciprocal axes of the conventional cell.", "The remaining notes are on the crystal's structure and ground state.", "The gap of a halide in r²SCAN+rVV10 is typically 25 to 35% too narrow, by our tests.", "With spin–orbit coupling a gap in r²SCAN+rVV10 is usually too narrow, so it needn't be nearer the real one than the gap without."], "caution": "The crystal's structure or ground state is in some doubt; see the notes after the results.", "values": {"r²SCAN_gap_without_the_coupling_eV": 1.92, "r²SCAN_gap_with_the_coupling_eV": 1.75, "valence_top_at": "near k = (0.75, 0, 0)", "conduction_bottom_at": "near k = (0.01, 0.32, 0.4)", "valence_spin_splitting_meV": 140, "conduction_spin_splitting_meV": 61}, "structure": {"cell": {"a": 7.145, "b": 8.665, "c": 9.933}, "sites": [["I", "4a", 0, 0.1913, 0], ["I", "4a", 0, 0.1631, 0.2897], ["Br", "4a", 0, 0.1612, 0.7255], ["Cl", "4a", 0, 0.4334, 0.3467]], "relaxed_in": "r²SCAN+rVV10", "starting_structure": "a calculated one, made by putting other elements into a structure from the Materials Project or the Crystallography Open Database and relaxing it with the learned potential PET-OMat"}, "ground_state": {"method": "r²SCAN+rVV10", "program": "dft", "energy_above_hull_meV_per_atom": 38, "magnetic_order": "none"}, "notes_on_the_results": {"notes": ["Without the coupling, neither edge is a threefold level that lies clear of the other bands, so no split-off energy is given.", "Spins at the valence edge: the band's two branches lie 143 meV apart, with their spins along [0 1 0]. The edge is a valley away from the k-points at which time reversal makes them meet, so it has no linear coefficient. Of such points the band comes nearest to the edge at the zone-boundary point k = (0, 1, 0), 45 meV lower, near which its branches part by 2αk, with α of 0.43 eV Å across [0 0 1] and next to nothing along it.", "Spins at the conduction edge: the band's two branches lie 61 meV apart, with their spins along [1 0 0]. The edge is a valley away from the k-points at which time reversal makes them meet, so it has no linear coefficient.", "The remaining notes are on the crystal's structure and ground state.", "The crystal's relaxation moved far from the starting structure."]}, "run_times": {"this_property": ["r²SCAN single point, 2 runs (8 atoms): 9 s (32 k-points) and 17 s (144 k-points) on 4 vCPUs (Intel Xeon).", "r²SCAN single point with band energies, 2 runs (8 atoms, 32 k-points): 23 s (bands at 39 k-points) and 29 s (bands at 60 k-points) on 4 vCPUs (Intel Xeon).", "r²SCAN+SOC single point with band energies (8 atoms, 32 k-points, with a search for the band edges over many further k-points): 36 s on 16 vCPUs (Intel Xeon).", "Together these used 15 vCPU-minutes."]}}